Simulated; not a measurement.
{"formula": "Li2SO4·H2O", "space_group": "P2_1", "property": "relaxed structure and ground state", "method": {"name": "r²SCAN", "program": "ABINIT 10.8.3", "in_general": "The crystal is relaxed with density functional theory in ABINIT, a plane-wave PAW code, using r²SCAN, a meta-GGA functional, with spin. DFT starts from a learned potential's guess (PET-MAD or PET-OMat) where that lies near the starting structure, and from the starting structure too where the guess goes far. A few collinear magnetic orders are tried wherever a moment survives, and the relaxation keeps the starting symmetry unless such an order lowers it. All this is at 0 K, for perfectly ordered crystals, without zero-point energy, spin–orbit coupling, a Hubbard U or long-range dispersion forces. ABINIT's PAW files are the JTH set, which was made with PBE.", "caveats": ["With this program's PAW files, the formation energies of some oxides, nitrides and fluorides lay 0.04 to 0.07 eV per atom from another program's in tests."]}, "structure": {"cell": {"a": 5.46, "b": 4.826, "c": 8.144, "beta": 106.98}, "sites": [["Li", "2a", 0.0596, 0, 0.3952], ["Li", "2a", 0.196, 0.5103, 0.0068], ["H", "2a", 0.4721, 0.8871, 0.3154], ["H", "2a", 0.4916, 0.6313, 0.5486], ["S", "2a", 0.2087, 0.0127, 0.7916], ["O", "2a", 0.0651, 0.1241, 0.621], ["O", "2a", 0.1025, 0.1341, 0.9236], ["O", "2a", 0.1758, 0.7076, 0.79], ["O", "2a", 0.4142, 0.9614, 0.4089], ["O", "2a", 0.4807, 0.0867, 0.8285]], "relaxed_in": "r²SCAN", "starting_structure": "a measured one from the Crystallography Open Database", "before_relaxation": {"space_group": "P2_1", "cell": {"a": 5.454, "b": 4.857, "c": 8.173, "beta": 107.37}, "sites": [["Li", "2a", 0.0609, 0, 0.3943], ["Li", "2a", 0.1967, 0.5103, 0.0062], ["H", "2a", 0.4673, 0.9042, 0.3082], ["H", "2a", 0.4955, 0.643, 0.5634], ["S", "2a", 0.2076, 0.0134, 0.7922], ["O", "2a", 0.0662, 0.1273, 0.6217], ["O", "2a", 0.1003, 0.1364, 0.9217], ["O", "2a", 0.169, 0.7148, 0.7896], ["O", "2a", 0.4127, 0.9854, 0.397], ["O", "2a", 0.478, 0.0844, 0.8297]]}}, "values": {"volume_Å3_per_atom": 10.26, "density_g_per_cm3": 2.07, "formation_energy_eV_per_atom": -1.727, "band_gap_eV": 6.48, "least_direct_gap_eV": 6.48, "magnetic_order": "none"}, "measured": ["Measured at an unlisted temperature: a = 5.454 Å, b = 4.857 Å, c = 8.173 Å and β = 107.37° (Smith et al., The Journal of Chemical Physics, 1968; COD 1008190). The relaxed volume is 0.7% smaller. In the measured cell, the relaxed fractional coordinates put every atom within 0.13 Å of its measured place."], "notes_on_the_results": {"notes": ["Relaxed Li₂SO₄·H₂O: space group P2_1, 20 atoms in the primitive cell, 10.26 Å³ per atom, 2.07 g/cm³", "Neighbours: Li1 and Li2 have 4 O at 1.91 to 1.98 Å [LiO₄ tetrahedron, angles 101 to 121°]. H1 and H2 have 1 O at 0.97 to 0.98 Å, and face 1 O at 1.93 Å (O–H···O 152 to 155°). S has 4 O (1 at 1.47 and 3 at 1.48 Å). O1, O2 and O3 have 1 S at 1.48 Å and 2 Li at 1.93 to 1.98 Å. O4 has 2 H at 0.97 and 0.98 Å (109° apart) and 1 Li at 1.92 Å. O5 has 1 S at 1.47 Å and 1 Li at 1.91 Å. The shortest Li–Li distance is 3.13 Å.", "Formation energy: −1.727 eV per atom, from bcc Li (space group Im-3m), H₂ molecules, orthorhombic S₈ (space group Fddd) and O₂ molecules.", "Magnetism: no moments survive from a start with parallel spins.", "Band gap (r²SCAN): 6.48 eV, direct, at Γ."]}, "run_times": {"this_calculation": ["ABINIT, r²SCAN single point, 2 runs (20 atoms): 2.4 min (24 k-points, spin-polarised, light settings) and 4.2 min (90 k-points) on 16 vCPUs (Intel Xeon).", "The learned potential PET-OMat, finite-difference Hessian to precondition DFT's relaxation (20 atoms): 18 s on 4 vCPUs (AMD EPYC).", "ABINIT, r²SCAN relaxation (20 atoms, 24 k-points, 5 steps): 8.9 min on 16 vCPUs (Intel Xeon).", "ABINIT, r²SCAN single point with band energies (20 atoms, 48 k-points, bands at 117 k-points): 4.2 min on 16 vCPUs (AMD EPYC).", "Together these used 5.3 vCPU-hours."]}}